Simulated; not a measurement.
{"material": "Ag in Ru", "family": "solutes and basal stacking faults in ruthenium and titanium", "design": {"metal": "Ru", "solute": "Ag"}, "subject": "A solute's effect on the basal stacking fault I₂ of an hcp metal", "method": "The DFT code: r²SCAN with PAW at 420 eV and Gaussian smearing of 0.2 eV, extrapolated to none. Periodic stacks of six basal layers of four atoms, with and without the intrinsic fault I₂, have their atoms relaxed in a fixed cell, on a mesh of 17×17×6 k-points in Ru and 15×15×6 in Ti. A solute's volume comes from the stress in a crystal of 96 atoms, which the learned potential PET-OMat (for Ru) or PET-MAD (for Ti) relaxes first. V, Cr, Mn, Fe and Co are given a starting spin. If that potential finds that a rattle lowers any stack with the solute, all four start from its rattled minima, on a coarser mesh.", "check_against_measurements": {"summary": "No measured slope was found for any hcp metal, so the checks are on others. Five solutes' slopes in Cu and Ag were off by 60% of their size, and the ratio between two pure fcc metals' faults by about 30%. A sixth slope, of Mg in Al (Kritzinger 1967), whose measured change is within its own error, was missed by 36 mJ/m² for each at.%. The one hcp metal with a measured fault, Co, came out with the wrong sign (−75 mJ/m², against 27, Korner 1983), and so isn't offered.", "properties": {"slope of the stacking-fault energy": {"bar": "unchecked", "least_change_taken_as_resolved": "20 mJ/m² per at.%"}}}, "limits": "All is at 0 K. The solute takes the place of a metal atom and lies at random, so it doesn't gather at the fault, and whether it would dissolve or precipitate isn't tested. Each solute has six images of itself two bond lengths away in its layer, with their spins parallel, and the slope is that between 0 and 4.2 at.%. A solute with spin starts from one state in each cell, and no lower one is sought.", "values": [{"property": "volume that one dissolved atom adds", "value": 3.072, "unit": "Å³"}, {"property": "stacking-fault energy of the pure metal", "value": 702.062, "unit": "mJ/m²"}, {"property": "slope of the stacking-fault energy", "value": -42.247, "unit": "mJ/m² per at.%"}], "report": "Ru is hcp here, with a = 2.704 Å, c = 4.262 Å and a bulk modulus of 339 GPa.\nIn the grain, Ag (in place of one Ru, 12 neighbours at 2.69–2.74 Å and the next at 3.77) changes the volume by +3.07 Å³, or +23% of one Ru atom's. The learned potential PET-OMat relaxed that cell, and r²SCAN relaxed it further.\nAt 0 K, the intrinsic stacking fault of pure Ru costs 702.1 mJ/m². With Ag as a quarter of the first, second or third layer from the fault, it costs 357.0, 534.3 or 686.8. Their mean, 526.0, stands for a random solution of 4.2 at.%, at that solution's own volume, so each at.% changes the fault's energy by -42.25 mJ/m².", "cells": [{"cell": "clean grain", "k_mesh": [5, 5, 5], "energy_eV": -565507.420461315, "stress_GPa": [[-0.1759, 0.0, -0.0], [0.0, -0.1759, -0.0], [-0.0, -0.0, -0.1115]], "total_site_moment_bohr_magnetons": 0.0, "start_made_by": "the ideal lattice", "start_angstrom": {"symbols": ["Ru", "Ru", "Ru", "Ru", "Ru", "Ru", "Ru", "Ru", "Ru", "Ru", "Ru", "Ru", "Ru", "Ru", "Ru", "Ru", "Ru", "Ru", "Ru", "Ru", "Ru", "Ru", "Ru", "Ru", "Ru", "Ru", "Ru", "Ru", "Ru", "Ru", "Ru", "Ru", "Ru", "Ru", "Ru", "Ru", "Ru", "Ru", "Ru", "Ru", "Ru", "Ru", "Ru", "Ru", "Ru", "Ru", "Ru", "Ru", "Ru", "Ru", "Ru", "Ru", "Ru", "Ru", "Ru", "Ru", "Ru", "Ru", "Ru", "Ru", "Ru", "Ru", "Ru", "Ru", "Ru", "Ru", "Ru", "Ru", "Ru", "Ru", "Ru", "Ru", "Ru", "Ru", "Ru", "Ru", "Ru", "Ru", "Ru", "Ru", "Ru", "Ru", "Ru", "Ru", "Ru", "Ru", "Ru", "Ru", "Ru", "Ru", "Ru", "Ru", "Ru", "Ru", "Ru", "Ru"], "cell": [[10.8148, 0.0, 0.0], [-5.4074, 9.365892, 0.0], [0.0, 0.0, 12.7848]], "positions": [[0.0, 0.0, 0.0], [0.0, 1.560982, 2.1308], [0.0, 0.0, 4.2616], [0.0, 1.560982, 6.3924], [0.0, 0.0, 8.5232], [0.0, 1.560982, 10.654], [-1.35185, 2.341473, 0.0], [-1.35185, 3.902455, 2.1308], [-1.35185, 2.341473, 4.2616], [-1.35185, 3.902455, 6.3924], [-1.35185, 2.341473, 8.5232], [-1.35185, 3.902455, 10.654], [-2.7037, 4.682946, 0.0], [-2.7037, 6.243928, 2.1308], [-2.7037, 4.682946, 4.2616], [-2.7037, 6.243928, 6.3924], [-2.7037, 4.682946, 8.5232], [-2.7037, 6.243928, 10.654], [-4.05555, 7.024419, 0.0], [-4.05555, 8.585401, 2.1308], [-4.05555, 7.024419, 4.2616], [-4.05555, 8.585401, 6.3924], [-4.05555, 7.024419, 8.5232], [-4.05555, 8.585401, 10.654], [2.7037, 0.0, 0.0], [2.7037, 1.560982, 2.1308], [2.7037, 0.0, 4.2616], [2.7037, 1.560982, 6.3924], [2.7037, 0.0, 8.5232], [2.7037, 1.560982, 10.654], [1.35185, 2.341473, 0.0], [1.35185, 3.902455, 2.1308], [1.35185, 2.341473, 4.2616], [1.35185, 3.902455, 6.3924], [1.35185, 2.341473, 8.5232], [1.35185, 3.902455, 10.654], [0.0, 4.682946, 0.0], [0.0, 6.243928, 2.1308], [0.0, 4.682946, 4.2616], [0.0, 6.243928, 6.3924], [0.0, 4.682946, 8.5232], [0.0, 6.243928, 10.654], [-1.35185, 7.024419, 0.0], [-1.35185, 8.585401, 2.1308], [-1.35185, 7.024419, 4.2616], [-1.35185, 8.585401, 6.3924], [-1.35185, 7.024419, 8.5232], [-1.35185, 8.585401, 10.654], [5.4074, 0.0, 0.0], [5.4074, 1.560982, 2.1308], [5.4074, 0.0, 4.2616], [5.4074, 1.560982, 6.3924], [5.4074, 0.0, 8.5232], [5.4074, 1.560982, 10.654], [4.05555, 2.341473, 0.0], [4.05555, 3.902455, 2.1308], [4.05555, 2.341473, 4.2616], [4.05555, 3.902455, 6.3924], [4.05555, 2.341473, 8.5232], [4.05555, 3.902455, 10.654], [2.7037, 4.682946, 0.0], [2.7037, 6.243928, 2.1308], [2.7037, 4.682946, 4.2616], [2.7037, 6.243928, 6.3924], [2.7037, 4.682946, 8.5232], [2.7037, 6.243928, 10.654], [1.35185, 7.024419, 0.0], [1.35185, 8.585401, 2.1308], [1.35185, 7.024419, 4.2616], [1.35185, 8.585401, 6.3924], [1.35185, 7.024419, 8.5232], [1.35185, 8.585401, 10.654], [8.1111, 0.0, 0.0], [8.1111, 1.560982, 2.1308], [8.1111, 0.0, 4.2616], [8.1111, 1.560982, 6.3924], [8.1111, 0.0, 8.5232], [8.1111, 1.560982, 10.654], [6.75925, 2.341473, 0.0], [6.75925, 3.902455, 2.1308], [6.75925, 2.341473, 4.2616], [6.75925, 3.902455, 6.3924], [6.75925, 2.341473, 8.5232], [6.75925, 3.902455, 10.654], [5.4074, 4.682946, 0.0], [5.4074, 6.243928, 2.1308], [5.4074, 4.682946, 4.2616], [5.4074, 6.243928, 6.3924], [5.4074, 4.682946, 8.5232], [5.4074, 6.243928, 10.654], [4.05555, 7.024419, 0.0], [4.05555, 8.585401, 2.1308], [4.05555, 7.024419, 4.2616], [4.05555, 8.585401, 6.3924], [4.05555, 7.024419, 8.5232], [4.05555, 8.585401, 10.654]]}, "relaxed_by_dft_angstrom": {"symbols": ["Ru", "Ru", "Ru", "Ru", "Ru", "Ru", "Ru", "Ru", "Ru", "Ru", "Ru", "Ru", "Ru", "Ru", "Ru", "Ru", "Ru", "Ru", "Ru", "Ru", "Ru", "Ru", "Ru", "Ru", "Ru", "Ru", "Ru", "Ru", "Ru", "Ru", "Ru", "Ru", "Ru", "Ru", "Ru", "Ru", "Ru", "Ru", "Ru", "Ru", "Ru", "Ru", "Ru", "Ru", "Ru", "Ru", "Ru", "Ru", "Ru", "Ru", "Ru", "Ru", "Ru", "Ru", "Ru", "Ru", "Ru", "Ru", "Ru", "Ru", "Ru", "Ru", "Ru", "Ru", "Ru", "Ru", "Ru", "Ru", "Ru", "Ru", "Ru", "Ru", "Ru", "Ru", "Ru", "Ru", "Ru", "Ru", "Ru", "Ru", "Ru", "Ru", "Ru", "Ru", "Ru", "Ru", "Ru", "Ru", "Ru", "Ru", "Ru", "Ru", "Ru", "Ru", "Ru", "Ru"], "cell": [[10.8148, 0.0, 0.0], [-5.4074, 9.365892, 0.0], [0.0, 0.0, 12.7848]], "positions": [[-0.0, -0.0, -0.0], [0.0, 1.560982, 2.1308], [-0.0, -0.0, 4.2616], [0.0, 1.560982, 6.3924], [-0.0, -0.0, 8.5232], [0.0, 1.560982, 10.654], [-1.35185, 2.341473, -0.0], [-1.35185, 3.902455, 2.1308], [-1.35185, 2.341473, 4.2616], [-1.35185, 3.902455, 6.3924], [-1.35185, 2.341473, 8.5232], [-1.35185, 3.902455, 10.654], [-2.7037, 4.682946, -0.0], [-2.7037, 6.243928, 2.1308], [-2.7037, 4.682946, 4.2616], [-2.7037, 6.243928, 6.3924], [-2.7037, 4.682946, 8.5232], [-2.7037, 6.243928, 10.654], [-4.05555, 7.024419, -0.0], [-4.05555, 8.585401, 2.1308], [-4.05555, 7.024419, 4.2616], [-4.05555, 8.585401, 6.3924], [-4.05555, 7.024419, 8.5232], [-4.05555, 8.585401, 10.654], [2.7037, -0.0, -0.0], [2.7037, 1.560982, 2.1308], [2.7037, -0.0, 4.2616], [2.7037, 1.560982, 6.3924], [2.7037, -0.0, 8.5232], [2.7037, 1.560982, 10.654], [1.35185, 2.341473, -0.0], [1.35185, 3.902455, 2.1308], [1.35185, 2.341473, 4.2616], [1.35185, 3.902455, 6.3924], [1.35185, 2.341473, 8.5232], [1.35185, 3.902455, 10.654], [-0.0, 4.682946, -0.0], [0.0, 6.243928, 2.1308], [-0.0, 4.682946, 4.2616], [0.0, 6.243928, 6.3924], [-0.0, 4.682946, 8.5232], [0.0, 6.243928, 10.654], [-1.35185, 7.024419, -0.0], [-1.35185, 8.585401, 2.1308], [-1.35185, 7.024419, 4.2616], [-1.35185, 8.585401, 6.3924], [-1.35185, 7.024419, 8.5232], [-1.35185, 8.585401, 10.654], [5.4074, -0.0, -0.0], [5.4074, 1.560982, 2.1308], [5.4074, -0.0, 4.2616], [5.4074, 1.560982, 6.3924], [5.4074, -0.0, 8.5232], [5.4074, 1.560982, 10.654], [4.05555, 2.341473, -0.0], [4.05555, 3.902455, 2.1308], [4.05555, 2.341473, 4.2616], [4.05555, 3.902455, 6.3924], [4.05555, 2.341473, 8.5232], [4.05555, 3.902455, 10.654], [2.7037, 4.682946, -0.0], [2.7037, 6.243928, 2.1308], [2.7037, 4.682946, 4.2616], [2.7037, 6.243928, 6.3924], [2.7037, 4.682946, 8.5232], [2.7037, 6.243928, 10.654], [1.35185, 7.024419, -0.0], [1.35185, 8.585401, 2.1308], [1.35185, 7.024419, 4.2616], [1.35185, 8.585401, 6.3924], [1.35185, 7.024419, 8.5232], [1.35185, 8.585401, 10.654], [8.1111, -0.0, -0.0], [8.1111, 1.560982, 2.1308], [8.1111, -0.0, 4.2616], [8.1111, 1.560982, 6.3924], [8.1111, -0.0, 8.5232], [8.1111, 1.560982, 10.654], [6.75925, 2.341473, -0.0], [6.75925, 3.902455, 2.1308], [6.75925, 2.341473, 4.2616], [6.75925, 3.902455, 6.3924], [6.75925, 2.341473, 8.5232], [6.75925, 3.902455, 10.654], [5.4074, 4.682946, -0.0], [5.4074, 6.243928, 2.1308], [5.4074, 4.682946, 4.2616], [5.4074, 6.243928, 6.3924], [5.4074, 4.682946, 8.5232], [5.4074, 6.243928, 10.654], [4.05555, 7.024419, -0.0], [4.05555, 8.585401, 2.1308], [4.05555, 7.024419, 4.2616], [4.05555, 8.585401, 6.3924], [4.05555, 7.024419, 8.5232], [4.05555, 8.585401, 10.654]]}}, {"cell": "grain with one Ag", "site": "in place of one Ru, 12 neighbours at 2.69–2.74 Å and the next at 3.77", "energy_from_the_grain_eV": 0.0, "k_mesh": [5, 5, 5], "energy_eV": -567218.5950093782, "stress_GPa": [[-0.8727, -0.0, -0.0], [-0.0, -0.8727, -0.0], [-0.0, -0.0, -1.1298]], "total_site_moment_bohr_magnetons": 0.0, "start_made_by": "relaxation in the learned potential PET-OMat", "start_angstrom": {"symbols": ["Ag", "Ru", "Ru", "Ru", "Ru", "Ru", "Ru", "Ru", "Ru", "Ru", "Ru", "Ru", "Ru", "Ru", "Ru", "Ru", "Ru", "Ru", "Ru", "Ru", "Ru", "Ru", "Ru", "Ru", "Ru", "Ru", "Ru", "Ru", "Ru", "Ru", "Ru", "Ru", "Ru", "Ru", "Ru", "Ru", "Ru", "Ru", "Ru", "Ru", "Ru", "Ru", "Ru", "Ru", "Ru", "Ru", "Ru", "Ru", "Ru", "Ru", "Ru", "Ru", "Ru", "Ru", "Ru", "Ru", "Ru", "Ru", "Ru", "Ru", "Ru", "Ru", "Ru", "Ru", "Ru", "Ru", "Ru", "Ru", "Ru", "Ru", "Ru", "Ru", "Ru", "Ru", "Ru", "Ru", "Ru", "Ru", "Ru", "Ru", "Ru", "Ru", "Ru", "Ru", "Ru", "Ru", "Ru", "Ru", "Ru", "Ru", "Ru", "Ru", "Ru", "Ru", "Ru", "Ru"], "cell": [[10.8148, 0.0, 0.0], [-5.4074, 9.365892, 0.0], [0.0, 0.0, 12.7848]], "positions": [[0.000944, 0.003896, 0.004883], [0.000944, 1.58642, 2.187633], [0.000944, 0.003896, 4.267893], [0.000944, 1.564852, 6.397283], [0.000944, 0.003896, 8.526673], [0.000944, 1.58642, 10.606933], [-1.372375, 2.383207, 0.004883], [-1.352563, 3.910715, 2.143423], [-1.355005, 2.349464, 4.272977], [-1.350798, 3.908436, 6.397283], [-1.355005, 2.349464, 8.521589], [-1.352563, 3.910715, 10.651144], [-2.696634, 4.690377, 0.004883], [-2.699806, 6.244207, 2.143423], [-2.703453, 4.68644, 4.269387], [-2.700896, 6.246875, 6.397283], [-2.703453, 4.68644, 8.52518], [-2.699806, 6.244207, 10.651144], [-4.032572, 6.990803, 0.004883], [-4.035951, 8.578527, 2.187633], [-4.053109, 7.022718, 4.272977], [-4.054629, 8.58931, 6.397283], [-4.053109, 7.022718, 8.521589], [-4.035951, 8.578527, 10.606933], [2.748148, 0.00357, 0.004883], [2.701267, 1.562928, 2.132641], [2.71024, 0.005399, 4.272977], [2.705006, 1.565087, 6.397283], [2.71024, 0.005399, 8.521589], [2.701267, 1.562928, 10.661925], [1.374264, 2.383207, 0.004883], [1.354451, 3.910715, 2.143423], [1.356893, 2.349464, 4.272977], [1.352686, 3.908436, 6.397283], [1.356893, 2.349464, 8.521589], [1.354451, 3.910715, 10.651144], [0.000944, 4.685589, 0.004883], [0.000944, 6.247824, 2.136035], [0.000944, 4.689547, 4.266587], [0.000944, 6.247824, 6.397283], [0.000944, 4.689547, 8.527979], [0.000944, 6.247824, 10.658531], [-1.351991, 7.028942, 0.004883], [-1.346299, 8.588551, 2.143423], [-1.348564, 7.026963, 4.266587], [-1.349154, 8.588161, 6.397283], [-1.348564, 7.026963, 8.527979], [-1.346299, 8.588551, 10.651144], [5.408344, -0.003173, 0.004883], [5.408344, 1.565508, 2.138959], [5.408344, 0.004701, 4.269387], [5.408344, 1.566608, 6.397283], [5.408344, 0.004701, 8.52518], [5.408344, 1.565508, 10.655607], [4.056825, 2.34556, 0.004883], [4.057039, 3.906037, 2.138959], [4.054599, 2.344275, 4.265975], [4.057992, 3.905486, 6.397283], [4.054599, 2.344275, 8.528591], [4.057039, 3.906037, 10.655607], [2.698522, 4.690377, 0.004883], [2.701694, 6.244207, 2.143423], [2.705341, 4.68644, 4.269387], [2.702784, 6.246875, 6.397283], [2.705341, 4.68644, 8.52518], [2.701694, 6.244207, 10.651144], [1.353879, 7.028942, 0.004883], [1.348187, 8.588551, 2.143423], [1.350452, 7.026963, 4.266587], [1.351043, 8.588161, 6.397283], [1.350452, 7.026963, 8.527979], [1.348187, 8.588551, 10.651144], [8.06854, 0.00357, 0.004883], [8.115421, 1.562928, 2.132641], [8.106448, 0.005399, 4.272977], [8.111682, 1.565087, 6.397283], [8.106448, 0.005399, 8.521589], [8.115421, 1.562928, 10.661925], [6.759863, 2.34556, 0.004883], [6.759649, 3.906037, 2.138959], [6.762089, 2.344275, 4.265975], [6.758696, 3.905486, 6.397283], [6.762089, 2.344275, 8.528591], [6.759649, 3.906037, 10.655607], [5.408344, 4.68646, 0.004883], [5.408344, 6.251724, 2.132641], [5.408344, 4.68903, 4.265975], [5.408344, 6.247406, 6.397283], [5.408344, 4.68903, 8.528591], [5.408344, 6.251724, 10.661925], [4.03446, 6.990803, 0.004883], [4.037839, 8.578527, 2.187633], [4.054997, 7.022718, 4.272977], [4.056517, 8.58931, 6.397283], [4.054997, 7.022718, 8.521589], [4.037839, 8.578527, 10.606933]]}, "relaxed_by_dft_angstrom": {"symbols": ["Ag", "Ru", "Ru", "Ru", "Ru", "Ru", "Ru", "Ru", "Ru", "Ru", "Ru", "Ru", "Ru", "Ru", "Ru", "Ru", "Ru", "Ru", "Ru", "Ru", "Ru", "Ru", "Ru", "Ru", "Ru", "Ru", "Ru", "Ru", "Ru", "Ru", "Ru", "Ru", "Ru", "Ru", "Ru", "Ru", "Ru", "Ru", "Ru", "Ru", "Ru", "Ru", "Ru", "Ru", "Ru", "Ru", "Ru", "Ru", "Ru", "Ru", "Ru", "Ru", "Ru", "Ru", "Ru", "Ru", "Ru", "Ru", "Ru", "Ru", "Ru", "Ru", "Ru", "Ru", "Ru", "Ru", "Ru", "Ru", "Ru", "Ru", "Ru", "Ru", "Ru", "Ru", "Ru", "Ru", "Ru", "Ru", "Ru", "Ru", "Ru", "Ru", "Ru", "Ru", "Ru", "Ru", "Ru", "Ru", "Ru", "Ru", "Ru", "Ru", "Ru", "Ru", "Ru", "Ru"], "cell": [[10.8148, 0.0, 0.0], [-5.4074, 9.365892, 0.0], [0.0, 0.0, 12.7848]], "positions": [[0.000944, 0.003896, 0.004883], [0.000944, 1.584743, 2.187193], [0.000944, 0.003896, 4.272279], [0.000944, 1.566222, 6.397283], [0.000944, 0.003896, 8.522287], [0.000944, 1.584743, 10.607373], [-1.368689, 2.380767, 0.004883], [-1.353791, 3.909794, 2.141144], [-1.353804, 2.349792, 4.269962], [-1.351539, 3.906923, 6.397283], [-1.353804, 2.349792, 8.524604], [-1.353791, 3.909794, 10.653422], [-2.699519, 4.688711, 0.004883], [-2.701217, 6.243604, 2.141144], [-2.704182, 4.686019, 4.268395], [-2.702577, 6.24699, 6.397283], [-2.704182, 4.686019, 8.526171], [-2.701217, 6.243604, 10.653422], [-4.032842, 6.995216, 0.004883], [-4.037403, 8.579365, 2.187193], [-4.052224, 7.023594, 4.269962], [-4.053442, 8.588625, 6.397283], [-4.052224, 7.023594, 8.524604], [-4.037403, 8.579365, 10.607373], [2.744191, 0.001598, 0.004883], [2.701443, 1.56303, 2.130377], [2.709924, 0.004195, 4.269962], [2.705592, 1.565426, 6.397283], [2.709924, 0.004195, 8.524604], [2.701443, 1.56303, 10.664189], [1.370577, 2.380767, 0.004883], [1.355679, 3.909794, 2.141144], [1.355692, 2.349792, 4.269962], [1.353427, 3.906923, 6.397283], [1.355692, 2.349792, 8.524604], [1.355679, 3.909794, 10.653422], [0.000944, 4.683368, 0.004883], [0.000944, 6.247824, 2.136777], [0.000944, 4.687418, 4.265032], [0.000944, 6.247824, 6.397283], [0.000944, 4.687418, 8.529534], [0.000944, 6.247824, 10.657789], [-1.353915, 7.030052, 0.004883], [-1.346482, 8.590074, 2.141144], [-1.350407, 7.028027, 4.265032], [-1.350094, 8.58956, 6.397283], [-1.350407, 7.028027, 8.529534], [-1.346482, 8.590074, 10.653422], [5.408344, 0.000159, 0.004883], [5.408344, 1.564871, 2.13839], [5.408344, 0.005543, 4.268395], [5.408344, 1.566045, 6.397283], [5.408344, 0.005543, 8.526171], [5.408344, 1.564871, 10.656176], [4.05513, 2.344582, 0.004883], [4.056488, 3.906355, 2.13839], [4.054056, 2.343961, 4.264411], [4.057504, 3.905768, 6.397283], [4.054056, 2.343961, 8.530155], [4.056488, 3.906355, 10.656176], [2.701407, 4.688711, 0.004883], [2.703105, 6.243604, 2.141144], [2.70607, 4.686019, 4.268395], [2.704465, 6.24699, 6.397283], [2.70607, 4.686019, 8.526171], [2.703105, 6.243604, 10.653422], [1.355803, 7.030052, 0.004883], [1.34837, 8.590074, 2.141144], [1.352295, 7.028027, 4.265032], [1.351982, 8.58956, 6.397283], [1.352295, 7.028027, 8.529534], [1.34837, 8.590074, 10.653422], [8.072497, 0.001598, 0.004883], [8.115245, 1.56303, 2.130377], [8.106764, 0.004195, 4.269962], [8.111096, 1.565426, 6.397283], [8.106764, 0.004195, 8.524604], [8.115245, 1.56303, 10.664189], [6.761558, 2.344582, 0.004883], [6.7602, 3.906355, 2.13839], [6.762632, 2.343961, 4.264411], [6.759184, 3.905768, 6.397283], [6.762632, 2.343961, 8.530155], [6.7602, 3.906355, 10.656176], [5.408344, 4.688418, 0.004883], [5.408344, 6.251521, 2.130377], [5.408344, 4.689658, 4.264411], [5.408344, 6.246729, 6.397283], [5.408344, 4.689658, 8.530155], [5.408344, 6.251521, 10.664189], [4.034731, 6.995216, 0.004883], [4.039291, 8.579365, 2.187193], [4.054113, 7.023594, 4.269962], [4.055331, 8.588625, 6.397283], [4.054113, 7.023594, 8.524604], [4.039291, 8.579365, 10.607373]]}}, {"cell": "close-packed stack, pure, with no fault", "k_mesh": [17, 17, 6], "energy_eV": -141376.86864928063, "stress_GPa": [[-0.0061, -0.0, -0.0], [-0.0, -0.0061, 0.0], [-0.0, 0.0, -0.0593]], "total_site_moment_bohr_magnetons": 0.0, "start_made_by": "the ideal lattice", "start_angstrom": {"symbols": ["Ru", "Ru", "Ru", "Ru", "Ru", "Ru", "Ru", "Ru", "Ru", "Ru", "Ru", "Ru", "Ru", "Ru", "Ru", "Ru", "Ru", "Ru", "Ru", "Ru", "Ru", "Ru", "Ru", "Ru"], "cell": [[5.408, 0.0, 0.0], [2.704, 4.683465, 0.0], [0.0, 0.0, 12.786]], "positions": [[0.0, 0.0, 0.0], [6.76, 3.902888, 2.131], [1.352, 2.341733, 0.0], [5.408, 1.561155, 2.131], [2.704, 0.0, 0.0], [4.056, 3.902888, 2.131], [4.056, 2.341733, 0.0], [2.704, 1.561155, 2.131], [0.0, 0.0, 4.262], [6.76, 3.902888, 6.393], [1.352, 2.341733, 4.262], [5.408, 1.561155, 6.393], [2.704, 0.0, 4.262], [4.056, 3.902888, 6.393], [4.056, 2.341733, 4.262], [2.704, 1.561155, 6.393], [0.0, 0.0, 8.524], [6.76, 3.902888, 10.655], [1.352, 2.341733, 8.524], [5.408, 1.561155, 10.655], [2.704, 0.0, 8.524], [4.056, 3.902888, 10.655], [4.056, 2.341733, 8.524], [2.704, 1.561155, 10.655]]}, "relaxed_by_dft_angstrom": {"symbols": ["Ru", "Ru", "Ru", "Ru", "Ru", "Ru", "Ru", "Ru", "Ru", "Ru", "Ru", "Ru", "Ru", "Ru", "Ru", "Ru", "Ru", "Ru", "Ru", "Ru", "Ru", "Ru", "Ru", "Ru"], "cell": [[5.408, 0.0, 0.0], [2.704, 4.683465, 0.0], [0.0, 0.0, 12.786]], "positions": [[-0.0, 0.0, -0.0], [6.76, 3.902888, 2.131], [1.352, 2.341733, -0.0], [5.408, 1.561155, 2.131], [2.704, 0.0, -0.0], [4.056, 3.902888, 2.131], [4.056, 2.341733, -0.0], [2.704, 1.561155, 2.131], [-0.0, 0.0, 4.262], [6.76, 3.902888, 6.393], [1.352, 2.341733, 4.262], [5.408, 1.561155, 6.393], [2.704, 0.0, 4.262], [4.056, 3.902888, 6.393], [4.056, 2.341733, 4.262], [2.704, 1.561155, 6.393], [-0.0, 0.0, 8.524], [6.76, 3.902888, 10.655], [1.352, 2.341733, 8.524], [5.408, 1.561155, 10.655], [2.704, 0.0, 8.524], [4.056, 3.902888, 10.655], [4.056, 2.341733, 8.524], [2.704, 1.561155, 10.655]]}}, {"cell": "close-packed stack, pure, with a fault", "k_mesh": [17, 17, 6], "energy_eV": -141375.7587891387, "stress_GPa": [[0.8181, -0.0008, 0.0001], [-0.0008, 0.8171, -0.0001], [0.0001, -0.0001, -4.6224]], "total_site_moment_bohr_magnetons": 0.0, "start_made_by": "the ideal lattice", "start_angstrom": {"symbols": ["Ru", "Ru", "Ru", "Ru", "Ru", "Ru", "Ru", "Ru", "Ru", "Ru", "Ru", "Ru", "Ru", "Ru", "Ru", "Ru", "Ru", "Ru", "Ru", "Ru", "Ru", "Ru", "Ru", "Ru"], "cell": [[5.408, 0.0, 0.0], [2.704, 4.683465, 0.0], [-1.352, 0.780578, 12.786]], "positions": [[0.0, 0.0, 0.0], [6.76, 3.902888, 2.131], [1.352, 2.341733, 0.0], [5.408, 1.561155, 2.131], [2.704, 0.0, 0.0], [4.056, 3.902888, 2.131], [4.056, 2.341733, 0.0], [2.704, 1.561155, 2.131], [2.704, 4.683465, 4.262], [1.352, 3.902888, 6.393], [1.352, 2.341733, 4.262], [0.0, 1.561155, 6.393], [5.408, 4.683465, 4.262], [4.056, 3.902888, 6.393], [4.056, 2.341733, 4.262], [2.704, 1.561155, 6.393], [2.704, 4.683465, 8.524], [1.352, 3.902888, 10.655], [1.352, 2.341733, 8.524], [0.0, 1.561155, 10.655], [5.408, 4.683465, 8.524], [4.056, 3.902888, 10.655], [4.056, 2.341733, 8.524], [2.704, 1.561155, 10.655]]}, "relaxed_by_dft_angstrom": {"symbols": ["Ru", "Ru", "Ru", "Ru", "Ru", "Ru", "Ru", "Ru", "Ru", "Ru", "Ru", "Ru", "Ru", "Ru", "Ru", "Ru", "Ru", "Ru", "Ru", "Ru", "Ru", "Ru", "Ru", "Ru"], "cell": [[5.408, 0.0, 0.0], [2.704, 4.683465, 0.0], [-1.352, 0.780578, 12.786]], "positions": [[3.4e-05, -2e-05, 0.042559], [6.760016, 3.902878, 2.158645], [1.352034, 2.341713, 0.042559], [5.408016, 1.561146, 2.158645], [2.704034, -2e-05, 0.042559], [4.056016, 3.902878, 2.158645], [4.056034, 2.341713, 0.042559], [2.704016, 1.561146, 2.158645], [2.704011, 4.683459, 4.260442], [1.351989, 3.902894, 6.394558], [1.352011, 2.341726, 4.260442], [-1.1e-05, 1.561162, 6.394558], [5.408011, 4.683459, 4.260442], [4.055989, 3.902894, 6.394558], [4.056011, 2.341726, 4.260442], [2.703989, 1.561162, 6.394558], [2.703984, 4.683475, 8.496355], [1.351966, 3.902908, 10.612441], [1.351984, 2.341742, 8.496355], [-3.4e-05, 1.561175, 10.612441], [5.407984, 4.683475, 8.496355], [4.055966, 3.902908, 10.612441], [4.055984, 2.341742, 8.496355], [2.703966, 1.561175, 10.612441]]}}, {"cell": "close-packed stack, one Ag, with no fault", "k_mesh": [17, 17, 6], "energy_eV": -143087.77389260472, "stress_GPa": [[0.1695, -0.0, -0.0], [-0.0, 0.1695, -0.0], [-0.0, -0.0, -1.1278]], "total_site_moment_bohr_magnetons": 0.0, "start_made_by": "the ideal lattice", "start_angstrom": {"symbols": ["Ag", "Ru", "Ru", "Ru", "Ru", "Ru", "Ru", "Ru", "Ru", "Ru", "Ru", "Ru", "Ru", "Ru", "Ru", "Ru", "Ru", "Ru", "Ru", "Ru", "Ru", "Ru", "Ru", "Ru"], "cell": [[5.424, 0.0, 0.0], [2.712, 4.697322, 0.0], [0.0, 0.0, 12.825]], "positions": [[0.0, 0.0, 0.0], [6.78, 3.914435, 2.1375], [1.356, 2.348661, 0.0], [5.424, 1.565774, 2.1375], [2.712, 0.0, 0.0], [4.068, 3.914435, 2.1375], [4.068, 2.348661, 0.0], [2.712, 1.565774, 2.1375], [0.0, 0.0, 4.275], [6.78, 3.914435, 6.4125], [1.356, 2.348661, 4.275], [5.424, 1.565774, 6.4125], [2.712, 0.0, 4.275], [4.068, 3.914435, 6.4125], [4.068, 2.348661, 4.275], [2.712, 1.565774, 6.4125], [0.0, 0.0, 8.55], [6.78, 3.914435, 10.6875], [1.356, 2.348661, 8.55], [5.424, 1.565774, 10.6875], [2.712, 0.0, 8.55], [4.068, 3.914435, 10.6875], [4.068, 2.348661, 8.55], [2.712, 1.565774, 10.6875]]}, "relaxed_by_dft_angstrom": {"symbols": ["Ag", "Ru", "Ru", "Ru", "Ru", "Ru", "Ru", "Ru", "Ru", "Ru", "Ru", "Ru", "Ru", "Ru", "Ru", "Ru", "Ru", "Ru", "Ru", "Ru", "Ru", "Ru", "Ru", "Ru"], "cell": [[5.424, 0.0, 0.0], [2.712, 4.697322, 0.0], [0.0, 0.0, 12.825]], "positions": [[-0.0, 0.0, 0.0], [6.771029, 3.909256, 2.20211], [1.347323, 2.35367, 0.0], [5.424, 1.576133, 2.20211], [2.712, -0.010019, 0.0], [4.076971, 3.909256, 2.20211], [4.076677, 2.35367, 0.0], [2.712, 1.565774, 2.119914], [-0.0, 0.0, 4.291929], [6.780149, 3.914521, 6.4125], [1.359814, 2.346459, 4.281388], [5.424, 1.565603, 6.4125], [2.712, 0.004404, 4.281388], [4.067851, 3.914521, 6.4125], [4.064186, 2.346459, 4.281388], [2.712, 1.565774, 6.4125], [-0.0, 0.0, 8.533071], [6.771029, 3.909256, 10.62289], [1.359814, 2.346459, 8.543612], [5.424, 1.576133, 10.62289], [2.712, 0.004404, 8.543612], [4.076971, 3.909256, 10.62289], [4.064186, 2.346459, 8.543612], [2.712, 1.565774, 10.705086]]}}, {"cell": "close-packed stack, one Ag in layer 1 from a fault", "k_mesh": [17, 17, 6], "energy_eV": -143087.20616159393, "stress_GPa": [[0.67, 0.0162, 0.0498], [0.0162, 0.6886, -0.0288], [0.0498, -0.0288, -4.7228]], "total_site_moment_bohr_magnetons": 0.0, "start_made_by": "the ideal lattice", "start_angstrom": {"symbols": ["Ag", "Ru", "Ru", "Ru", "Ru", "Ru", "Ru", "Ru", "Ru", "Ru", "Ru", "Ru", "Ru", "Ru", "Ru", "Ru", "Ru", "Ru", "Ru", "Ru", "Ru", "Ru", "Ru", "Ru"], "cell": [[5.424, 0.0, 0.0], [2.712, 4.697322, 0.0], [-1.356, 0.782887, 12.825]], "positions": [[0.0, 0.0, 0.0], [6.78, 3.914435, 2.1375], [1.356, 2.348661, 0.0], [5.424, 1.565774, 2.1375], [2.712, 0.0, 0.0], [4.068, 3.914435, 2.1375], [4.068, 2.348661, 0.0], [2.712, 1.565774, 2.1375], [2.712, 4.697322, 4.275], [1.356, 3.914435, 6.4125], [1.356, 2.348661, 4.275], [0.0, 1.565774, 6.4125], [5.424, 4.697322, 4.275], [4.068, 3.914435, 6.4125], [4.068, 2.348661, 4.275], [2.712, 1.565774, 6.4125], [2.712, 4.697322, 8.55], [1.356, 3.914435, 10.6875], [1.356, 2.348661, 8.55], [-0.0, 1.565774, 10.6875], [5.424, 4.697322, 8.55], [4.068, 3.914435, 10.6875], [4.068, 2.348661, 8.55], [2.712, 1.565774, 10.6875]]}, "relaxed_by_dft_angstrom": {"symbols": ["Ag", "Ru", "Ru", "Ru", "Ru", "Ru", "Ru", "Ru", "Ru", "Ru", "Ru", "Ru", "Ru", "Ru", "Ru", "Ru", "Ru", "Ru", "Ru", "Ru", "Ru", "Ru", "Ru", "Ru"], "cell": [[5.424, 0.0, 0.0], [2.712, 4.697322, 0.0], [-1.356, 0.782887, 12.825]], "positions": [[-0.000468, 0.00027, -0.017448], [6.778282, 3.915654, 2.214143], [1.33466, 2.360982, 0.04909], [5.422085, 1.566653, 2.214143], [2.710905, -0.024827, 0.045789], [4.068225, 3.914305, 2.21681], [4.088953, 2.362023, 0.045789], [2.713027, 1.565181, 2.159078], [2.713235, 4.696609, 4.283293], [1.355745, 3.917103, 6.412626], [1.357422, 2.34784, 4.291975], [-0.002438, 1.564661, 6.412626], [5.422218, 4.69758, 4.283808], [4.068904, 3.913913, 6.426528], [4.066885, 2.350075, 4.283808], [2.715175, 1.563941, 6.391575], [2.712164, 4.697227, 8.509803], [1.353378, 3.854213, 10.599003], [1.356271, 2.348505, 8.52767], [0.050843, 1.598156, 10.599003], [5.424959, 4.698857, 8.519668], [4.074538, 3.91066, 10.666591], [4.067151, 2.347063, 8.519668], [2.659881, 1.595865, 10.594961]]}}, {"cell": "close-packed stack, one Ag in layer 2 from a fault", "k_mesh": [17, 17, 6], "energy_eV": -143086.92423930578, "stress_GPa": [[0.8856, 0.0044, -0.0122], [0.0044, 0.8907, 0.007], [-0.0122, 0.007, -5.4617]], "total_site_moment_bohr_magnetons": 0.0, "start_made_by": "the ideal lattice", "start_angstrom": {"symbols": ["Ru", "Ag", "Ru", "Ru", "Ru", "Ru", "Ru", "Ru", "Ru", "Ru", "Ru", "Ru", "Ru", "Ru", "Ru", "Ru", "Ru", "Ru", "Ru", "Ru", "Ru", "Ru", "Ru", "Ru"], "cell": [[5.424, 0.0, 0.0], [2.712, 4.697322, 0.0], [-1.356, 0.782887, 12.825]], "positions": [[0.0, 0.0, 0.0], [6.78, 3.914435, 2.1375], [1.356, 2.348661, 0.0], [5.424, 1.565774, 2.1375], [2.712, 0.0, 0.0], [4.068, 3.914435, 2.1375], [4.068, 2.348661, 0.0], [2.712, 1.565774, 2.1375], [2.712, 4.697322, 4.275], [1.356, 3.914435, 6.4125], [1.356, 2.348661, 4.275], [0.0, 1.565774, 6.4125], [5.424, 4.697322, 4.275], [4.068, 3.914435, 6.4125], [4.068, 2.348661, 4.275], [2.712, 1.565774, 6.4125], [2.712, 4.697322, 8.55], [1.356, 3.914435, 10.6875], [1.356, 2.348661, 8.55], [-0.0, 1.565774, 10.6875], [5.424, 4.697322, 8.55], [4.068, 3.914435, 10.6875], [4.068, 2.348661, 8.55], [2.712, 1.565774, 10.6875]]}, "relaxed_by_dft_angstrom": {"symbols": ["Ru", "Ag", "Ru", "Ru", "Ru", "Ru", "Ru", "Ru", "Ru", "Ru", "Ru", "Ru", "Ru", "Ru", "Ru", "Ru", "Ru", "Ru", "Ru", "Ru", "Ru", "Ru", "Ru", "Ru"], "cell": [[5.424, 0.0, 0.0], [2.712, 4.697322, 0.0], [-1.356, 0.782887, 12.825]], "positions": [[0.056645, 0.037027, -0.038751], [6.778605, 3.915241, 2.130359], [1.352256, 2.281092, -0.038751], [5.432421, 1.560912, 2.174223], [2.649626, 0.036012, -0.037844], [4.067664, 3.924675, 2.173027], [4.071236, 2.346793, 0.077199], [2.702964, 1.560945, 2.173027], [2.720026, 4.700215, 4.335827], [1.35654, 3.914123, 6.410247], [1.357508, 2.340264, 4.335827], [-0.004225, 1.568213, 6.429189], [5.419143, 4.700126, 4.345325], [4.069828, 3.909626, 6.419836], [4.069141, 2.348002, 4.267407], [2.717079, 1.566596, 6.419836], [2.713104, 4.691561, 8.512288], [1.335933, 3.926021, 10.630211], [1.361541, 2.350585, 8.512288], [0.00355, 1.563724, 10.690164], [5.42373, 4.697478, 8.532068], [4.086916, 3.93011, 10.649352], [4.062886, 2.351614, 8.498294], [2.707883, 1.541554, 10.649352]]}}, {"cell": "close-packed stack, one Ag in layer 3 from a fault", "k_mesh": [17, 17, 6], "energy_eV": -143086.68173376776, "stress_GPa": [[0.9728, 0.0148, 0.0386], [0.0148, 0.9899, -0.0223], [0.0386, -0.0223, -5.6063]], "total_site_moment_bohr_magnetons": 0.0, "start_made_by": "the ideal lattice", "start_angstrom": {"symbols": ["Ru", "Ru", "Ru", "Ru", "Ru", "Ru", "Ru", "Ru", "Ag", "Ru", "Ru", "Ru", "Ru", "Ru", "Ru", "Ru", "Ru", "Ru", "Ru", "Ru", "Ru", "Ru", "Ru", "Ru"], "cell": [[5.424, 0.0, 0.0], [2.712, 4.697322, 0.0], [-1.356, 0.782887, 12.825]], "positions": [[0.0, 0.0, 0.0], [6.78, 3.914435, 2.1375], [1.356, 2.348661, 0.0], [5.424, 1.565774, 2.1375], [2.712, 0.0, 0.0], [4.068, 3.914435, 2.1375], [4.068, 2.348661, 0.0], [2.712, 1.565774, 2.1375], [2.712, 4.697322, 4.275], [1.356, 3.914435, 6.4125], [1.356, 2.348661, 4.275], [0.0, 1.565774, 6.4125], [5.424, 4.697322, 4.275], [4.068, 3.914435, 6.4125], [4.068, 2.348661, 4.275], [2.712, 1.565774, 6.4125], [2.712, 4.697322, 8.55], [1.356, 3.914435, 10.6875], [1.356, 2.348661, 8.55], [-0.0, 1.565774, 10.6875], [5.424, 4.697322, 8.55], [4.068, 3.914435, 10.6875], [4.068, 2.348661, 8.55], [2.712, 1.565774, 10.6875]]}, "relaxed_by_dft_angstrom": {"symbols": ["Ru", "Ru", "Ru", "Ru", "Ru", "Ru", "Ru", "Ru", "Ag", "Ru", "Ru", "Ru", "Ru", "Ru", "Ru", "Ru", "Ru", "Ru", "Ru", "Ru", "Ru", "Ru", "Ru", "Ru"], "cell": [[5.424, 0.0, 0.0], [2.712, 4.697322, 0.0], [-1.356, 0.782887, 12.825]], "positions": [[0.008611, -0.004971, 0.023127], [6.780788, 3.919103, 2.108691], [1.335693, 2.360385, 0.034077], [5.420352, 1.562757, 2.108691], [2.703932, -0.026067, 0.032784], [4.066032, 3.915571, 2.107615], [4.086541, 2.368681, 0.032784], [2.712299, 1.565601, 2.184577], [2.713059, 4.696711, 4.296677], [1.34415, 3.909589, 6.474292], [1.345983, 2.354444, 4.268606], [-0.001729, 1.578459, 6.474292], [5.423818, 4.68635, 4.268856], [4.080175, 3.907406, 6.478585], [4.077411, 2.354305, 4.268856], [2.713662, 1.564815, 6.390126], [2.710687, 4.69808, 8.535871], [1.343382, 3.885663, 10.644934], [1.363092, 2.344566, 8.52644], [0.018608, 1.591088, 10.644934], [5.425649, 4.704489, 8.530058], [4.080348, 3.907306, 10.65985], [4.062618, 2.34365, 8.530058], [2.69684, 1.574527, 10.625222]]}}], "run_times": ["r²SCAN lattice constants in the DFT code (2 atoms): 54 s on 16 vCPUs (Intel Xeon).", "r²SCAN equation of state in the DFT code (2 atoms): 19 s on 16 vCPUs (AMD EPYC).", "vibrations with the learned potential PET-OMat (96 atoms): 56 s on 16 vCPUs (AMD EPYC).", "search for sites, and vibrations, with the learned potential PET-OMat (96 atoms): 69 s on 16 vCPUs (Intel Xeon).", "r²SCAN relaxation, 4 runs (24 to 96 atoms): 39 to 328 s each on 16 vCPUs (Intel Xeon).", "r²SCAN relaxation, 4 runs (24 atoms): 171 to 690 s each on 60 vCPUs (AMD EPYC).", "search for states of lower symmetry with the learned potential PET-OMat (24 atoms): 23 s on 16 vCPUs (AMD EPYC)."]}